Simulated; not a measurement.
{"formula": "Ga3AlP4", "space_group": "P-43m", "property": "point defect", "of": {"defect": "Si on Ga's site"}, "method": {"name": "DD-RSH-CAM supercell at one k-point, with the atoms relaxed from where r²SCAN left them after a search in PBEsol, and corrected for its size, with r²SCAN's changes of energy in a larger supercell of 96 atoms", "program": "VASP 6.6.1, with our DFT code for the band gap and the permittivities, and pydefect 0.10.1 for the correction", "known_error": "Seventeen donors' levels were 0.19 eV from measured ones on average, but the six deeper than 0.1 eV were 0.4 off and the worst 1.7; those tests had no larger supercell and no relaxation in the hybrid."}, "notes": ["Charges from +1 to −1 were calculated, in a supercell of 48 atoms whose images lie 9.5 Å apart. There, at one mean-value k-point, away from Γ, VASP relaxed eight defect structures with PBEsol, and then, with r²SCAN, the best at each charge that the defect held. A relaxation stops, often at its first step in the second functional, once it is predicted to gain under 4 meV more in the first or 8 meV in the second, and that gain is counted. One that runs out of steps may have up to 50 meV left. The size correction (after Kumagai and Oba) uses a static permittivity of 10.9.", "VASP then relaxed the perfect cell and three of the defect's structures in DD-RSH-CAM, on the same lattice. The perfect cell's atoms moved by up to 0.01 Å, which gained 0.01 eV, and the defect's structures were given the same moves beforehand. The valence-band top is the perfect cell's highest level, moved by r²SCAN's step from its k-point to the true top, and the gap of 2.4 eV is DD-RSH-CAM's by our DFT code. DD-RSH-CAM's share of exact exchange falls from 100% at short range to 11% at long range, which is the inverse of the crystal's electronic permittivity, and is half way between at 0.4 Å.", "A DX centre isn't ruled out, since the search has missed that deep state of charge −1 in other such donors. Only the nearest neighbours are listed, so longer bonds may be left out.", "A shallow level's depth isn't the hybrid's own, since the model takes its mass and permittivity from the study in r²SCAN.", "The remaining notes are on the crystal's structure and ground state.", "The gap in r²SCAN is typically 20 to 30% too narrow, by our tests."], "caution": "Some of these results are doubtful; see the notes after them.", "values": {"host_band_gap_eV": 2.38, "stable_charges": [1, 0], "transition_levels": [{"charges": "+1/0", "above_valence_band_eV": 2.34, "below_conduction_band_eV": 0.04, "kind": "shallow donor"}]}, "structure": {"cell": {"a": 5.46}, "sites": [["Ga", "3c", 0, 0.5, 0.5], ["Al", "1a", 0, 0, 0], ["P", "4e", 0.25, 0.25, 0.25]], "relaxed_in": "r²SCAN", "starting_structure": "an ordered model of a disordered alloy, made by putting other elements into a structure from the Materials Project or the Crystallography Open Database and relaxing it with the learned potential PET-OMat"}, "ground_state": {"method": "r²SCAN", "program": "our DFT code", "energy_above_hull_meV_per_atom": 3, "magnetic_order": "none"}, "notes_on_the_results": {"notes": ["With r²SCAN, VASP also relaxed the states that are stable or nearly so in a larger supercell, of 96 atoms whose images lie 13.4 Å apart, and corrected them likewise. That changed their energies by +0.01 eV at +1. DD-RSH-CAM wasn't run in that cell, and its energies at those charges are given the same changes.", "As the Fermi level rises through the gap, the defect's charge goes from +1 to 0. (+1/0) is shallow: no deeper state of its electron was found, and a hydrogen-like model with a calculated band mass of 0.34 free-electron masses binds it by roughly 0.039 eV. No negative state was found to be stable in the gap (though the crossing (+1/−1) lies only 0.16 eV inside the conduction band).", "Counting from the valence-band top, the study from r²SCAN's energies, in HSE06's gap of 2.3 eV, has (+1/0) shallow, about 0.039 eV from the conduction-band bottom by a hydrogen-like model.", "At a charge of +1, it has 4 P at 2.28 Å, where Ga had 4 P at 2.37 Å.", "At a charge of −1 it can rearrange, but the best such structure that was found misses being stable by 0.36 eV where it comes nearest: it has 3 P at 2.27 Å, where Ga had 4 P at 2.37 Å, and lies 1.2 Å off the site.", "In DD-RSH-CAM some of the charge is in a band at a charge of 0, so that state is left out.", "The defect's own relaxation in DD-RSH-CAM gained 0.00 eV at +1 and 0.14 eV at −1.", "These further numbers aren't settled. A state at a charge of 0 isn't counted, since some of the charge is in a band. If it is counted, then by DD-RSH-CAM's own states, at +1, 0 and −1, (+1/0) lies 0.20 eV below the conduction-band bottom. The energy of so spread an electron depends on the cell. At its one k-point, the perfect crystal's lowest empty level lies 0.33 eV above the conduction-band bottom, and the electron gains up to 0.21 eV by exchange with itself."]}, "run_times": {"this_property": ["Our DFT code, r²SCAN DFPT permittivity and Born charges with their ground state (8 atoms, 5×5×5 k-mesh, 5×5×5 k-mesh for the density and further k-points of its own for the field's response): 25 s on 4 vCPUs (AMD EPYC).", "Our DFT code, RPA@r²SCAN dielectric matrix at one q-point with its ground state (8 atoms, 4 k-points, 679 empty bands, 150 eV screening cutoff): 6 s on 16 vCPUs (AMD EPYC).", "Our DFT code, DD-RSH-CAM single point (8 atoms, 54 k-points): 14 s on 16 vCPUs (AMD EPYC).", "Our DFT code, DD-RSH-CAM's screened stand-in single point with band energies (8 atoms, 54 k-points, bands at 2 k-points): 16 s on 16 vCPUs (AMD EPYC).", "Our DFT code, r²SCAN single point (8 atoms, 54 k-points): 4 s on 4 vCPUs (AMD EPYC).", "Our DFT code, HSE06 single point with band energies (8 atoms, 54 k-points, bands at 2 k-points): 17 s on 16 vCPUs (AMD EPYC).", "Our DFT code, r²SCAN single point with band energies (8 atoms, 108 k-points, bands at 4 k-points): 5 s on 4 vCPUs (AMD EPYC).", "Our DFT code, r²SCAN DFPT Γ-point phonons, permittivity and Born charges with their ground state (8 atoms, 5×5×5 k-mesh, 5×5×5 k-mesh for the density and further k-points of its own for the field's response): 19 s on 16 vCPUs (AMD EPYC).", "pydefect, finite-size charge corrections, 10 runs: 2 to 3 s each on 4 vCPUs, summing to 23 s.", "Its runs, timed or not, include those on the perfect crystal, and the semilocal search for the defect's structures."]}}